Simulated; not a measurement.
{"formula": "CaMnO3", "space_group": "Pnma", "property": "shifts of the vibrations at Γ with pressure", "method": {"name": "harmonic modes at Γ, from force constants by displacements in r²SCAN+U, in cells with 2% less and more volume, with the shape and atoms relaxed, in the same magnetic order", "program": "The DFT code, with our own scripts for the modes and their slopes", "known_error": "We haven't tested a magnet's slopes against measurement, but in 14 insulators without moments, half of 62 measured slopes, all under 10 cm⁻¹ per GPa, were met within 0.4."}, "notes": ["A Grüneisen parameter is −d ln ν/d ln V, and a slope is that times the frequency over the bulk modulus, both at zero pressure and 0 K.", "In our tests, two codes' Grüneisen parameters differed by up to 0.15 for lines above 170 cm⁻¹, and mostly by up to 0.4 for those from 90 to 150, and none under 90 was compared. For a line near 90 cm⁻¹ that pressure softens fast, they were −5.9 and −4.4.", "Polar modes are taken at their transverse frequencies.", "The remaining notes are on the crystal's structure and ground state.", "In our tests on oxides, the gap in r²SCAN with a U missed measured ones by 0.5 eV on average, and was about as often too wide as too narrow.", "r²SCAN+U can choose the wrong magnetic order, or give one to a crystal that really has none."], "structure": {"cell": {"a": 5.281, "b": 7.433, "c": 5.248}, "sites": [["Ca", "4c", 0.0381, 0.25, 0.4929], ["Mn", "4a", 0, 0, 0], ["O", "4c", 0.4879, 0.25, 0.5697], ["O", "8d", 0.2121, 0.5361, 0.7112]], "relaxed_in": "r²SCAN+U (U = 1.7 eV on Mn)", "starting_structure": "a calculated one from the Materials Project"}, "values": {"highest_mode_slope_cm-1_per_GPa": 7.3, "highest_mode_gruneisen_parameter": 1.85, "least_gruneisen_parameter_of_modes_from_50_cm-1": 0.82, "modes": [{"frequency_cm-1": 152, "symmetry": "Au", "allowed_in": "neither Raman nor infrared", "gruneisen_parameter": 1.6, "slope_cm-1_per_GPa": 1.2, "kinetic_energy_and_motion": "Ca 54%, O 25%, Mn 21%"}, {"frequency_cm-1": 160, "symmetry": "Ag", "allowed_in": "Raman", "gruneisen_parameter": 1.0, "slope_cm-1_per_GPa": 0.8, "kinetic_energy_and_motion": "Ca 61%, O 39%"}, {"frequency_cm-1": 176, "symmetry": "Ag", "allowed_in": "Raman", "gruneisen_parameter": 1.69, "slope_cm-1_per_GPa": 1.5, "kinetic_energy_and_motion": "O 60%, Ca 40%"}, {"frequency_cm-1": 177, "symmetry": "B1u", "allowed_in": "infrared", "gruneisen_parameter": 1.36, "slope_cm-1_per_GPa": 1.2, "kinetic_energy_and_motion": "Ca 74%, Mn 18%"}, {"frequency_cm-1": 180, "symmetry": "B3u", "allowed_in": "infrared", "gruneisen_parameter": 1.72, "slope_cm-1_per_GPa": 1.6, "kinetic_energy_and_motion": "Ca 70%, Mn 19%"}, {"frequency_cm-1": 184, "symmetry": "B2g", "allowed_in": "Raman", "gruneisen_parameter": 0.93, "slope_cm-1_per_GPa": 0.9, "kinetic_energy_and_motion": "Ca 60%, O 40%"}, {"frequency_cm-1": 192, "symmetry": "B2g", "allowed_in": "Raman", "gruneisen_parameter": 1.02, "slope_cm-1_per_GPa": 1.0, "kinetic_energy_and_motion": "O 64%, Ca 36%"}, {"frequency_cm-1": 193, "symmetry": "B2u", "allowed_in": "infrared", "gruneisen_parameter": 1.33, "slope_cm-1_per_GPa": 1.3, "kinetic_energy_and_motion": "Mn 54%, O 43%"}, {"frequency_cm-1": 193, "symmetry": "B1g", "allowed_in": "Raman", "gruneisen_parameter": 0.82, "slope_cm-1_per_GPa": 0.8, "kinetic_energy_and_motion": "O 90%"}, {"frequency_cm-1": 203, "symmetry": "Au", "allowed_in": "neither Raman nor infrared", "gruneisen_parameter": 1.6, "slope_cm-1_per_GPa": 1.7, "kinetic_energy_and_motion": "Mn 42%, Ca 37%, O 21%"}, {"frequency_cm-1": 226, "symmetry": "B2u", "allowed_in": "infrared", "gruneisen_parameter": 2.47, "slope_cm-1_per_GPa": 2.9, "kinetic_energy_and_motion": "Ca 57%, Mn 30%"}, {"frequency_cm-1": 229, "symmetry": "B3g", "allowed_in": "Raman", "gruneisen_parameter": 2.06, "slope_cm-1_per_GPa": 2.4, "kinetic_energy_and_motion": "Ca 94%"}, {"frequency_cm-1": 238, "symmetry": "B1u", "allowed_in": "infrared", "gruneisen_parameter": 1.89, "slope_cm-1_per_GPa": 2.3, "kinetic_energy_and_motion": "Ca 57%, Mn 23%, O 20%"}, {"frequency_cm-1": 241, "symmetry": "B3u", "allowed_in": "infrared", "gruneisen_parameter": 1.69, "slope_cm-1_per_GPa": 2.1, "kinetic_energy_and_motion": "Ca 65%, Mn 22%"}, {"frequency_cm-1": 246, "symmetry": "B2g", "allowed_in": "Raman", "gruneisen_parameter": 1.6, "slope_cm-1_per_GPa": 2.0, "kinetic_energy_and_motion": "Ca 96%"}, {"frequency_cm-1": 248, "symmetry": "Au", "allowed_in": "neither Raman nor infrared", "gruneisen_parameter": 1.75, "slope_cm-1_per_GPa": 2.2, "kinetic_energy_and_motion": "Mn 88%"}, {"frequency_cm-1": 262, "symmetry": "B1g", "allowed_in": "Raman", "gruneisen_parameter": 1.5, "slope_cm-1_per_GPa": 2.0, "kinetic_energy_and_motion": "Ca 68%, O 32%"}, {"frequency_cm-1": 265, "symmetry": "Ag", "allowed_in": "Raman", "gruneisen_parameter": 1.43, "slope_cm-1_per_GPa": 1.9, "kinetic_energy_and_motion": "Ca 81%, O 19%"}, {"frequency_cm-1": 275, "symmetry": "B3u", "allowed_in": "infrared", "gruneisen_parameter": 2.68, "slope_cm-1_per_GPa": 3.8, "kinetic_energy_and_motion": "Mn 53%, O 44%"}, {"frequency_cm-1": 282, "symmetry": "B1u", "allowed_in": "infrared", "gruneisen_parameter": 3.02, "slope_cm-1_per_GPa": 4.4, "kinetic_energy_and_motion": "O 60%, Mn 40%; stretches Mn–O"}, {"frequency_cm-1": 285, "symmetry": "Au", "allowed_in": "neither Raman nor infrared", "gruneisen_parameter": 1.78, "slope_cm-1_per_GPa": 2.6, "kinetic_energy_and_motion": "O 63%, Mn 37%"}, {"frequency_cm-1": 286, "symmetry": "B3u", "allowed_in": "infrared", "gruneisen_parameter": 1.8, "slope_cm-1_per_GPa": 2.7, "kinetic_energy_and_motion": "O 81%, Mn 19%"}, {"frequency_cm-1": 288, "symmetry": "Ag", "allowed_in": "Raman", "gruneisen_parameter": 0.96, "slope_cm-1_per_GPa": 1.4, "kinetic_energy_and_motion": "O 95%"}, {"frequency_cm-1": 296, "symmetry": "B2u", "allowed_in": "infrared", "gruneisen_parameter": 3.04, "slope_cm-1_per_GPa": 4.6, "kinetic_energy_and_motion": "Mn 59%, O 38%; stretches Mn–O"}, {"frequency_cm-1": 317, "symmetry": "B1u", "allowed_in": "infrared", "gruneisen_parameter": 1.42, "slope_cm-1_per_GPa": 2.3, "kinetic_energy_and_motion": "O 74%, Ca 15%"}, {"frequency_cm-1": 335, "symmetry": "B3g", "allowed_in": "Raman", "gruneisen_parameter": 1.07, "slope_cm-1_per_GPa": 1.9, "kinetic_energy_and_motion": "O 94%"}, {"frequency_cm-1": 336, "symmetry": "B3u", "allowed_in": "infrared", "gruneisen_parameter": 2.25, "slope_cm-1_per_GPa": 3.9, "kinetic_energy_and_motion": "O 65%, Mn 33%"}, {"frequency_cm-1": 338, "symmetry": "Ag", "allowed_in": "Raman", "gruneisen_parameter": 1.52, "slope_cm-1_per_GPa": 2.6, "kinetic_energy_and_motion": "O 88%"}, {"frequency_cm-1": 342, "symmetry": "B2u", "allowed_in": "infrared", "gruneisen_parameter": 3.04, "slope_cm-1_per_GPa": 5.3, "kinetic_energy_and_motion": "O 54%, Mn 38%; stretches Mn–O"}, {"frequency_cm-1": 354, "symmetry": "B1u", "allowed_in": "infrared", "gruneisen_parameter": 1.95, "slope_cm-1_per_GPa": 3.5, "kinetic_energy_and_motion": "O 68%, Mn 21%"}, {"frequency_cm-1": 369, "symmetry": "Au", "allowed_in": "neither Raman nor infrared", "gruneisen_parameter": 2.0, "slope_cm-1_per_GPa": 3.8, "kinetic_energy_and_motion": "O 71%, Mn 24%"}, {"frequency_cm-1": 379, "symmetry": "B1g", "allowed_in": "Raman", "gruneisen_parameter": 1.58, "slope_cm-1_per_GPa": 3.1, "kinetic_energy_and_motion": "O 80%, Ca 20%"}, {"frequency_cm-1": 381, "symmetry": "B3u", "allowed_in": "infrared", "gruneisen_parameter": 1.76, "slope_cm-1_per_GPa": 3.5, "kinetic_energy_and_motion": "O 42%, Mn 32%, Ca 27%"}, {"frequency_cm-1": 382, "symmetry": "B2g", "allowed_in": "Raman", "gruneisen_parameter": 1.3, "slope_cm-1_per_GPa": 2.6, "kinetic_energy_and_motion": "O 95%"}, {"frequency_cm-1": 413, "symmetry": "Au", "allowed_in": "neither Raman nor infrared", "gruneisen_parameter": 1.5, "slope_cm-1_per_GPa": 3.2, "kinetic_energy_and_motion": "Mn 82%; stretches Mn–O"}, {"frequency_cm-1": 416, "symmetry": "B2u", "allowed_in": "infrared", "gruneisen_parameter": 1.51, "slope_cm-1_per_GPa": 3.2, "kinetic_energy_and_motion": "Mn 78%, O 22%; stretches Mn–O"}, {"frequency_cm-1": 417, "symmetry": "B1u", "allowed_in": "infrared", "gruneisen_parameter": 1.47, "slope_cm-1_per_GPa": 3.2, "kinetic_energy_and_motion": "O 70%, Mn 30%"}, {"frequency_cm-1": 422, "symmetry": "B1u", "allowed_in": "infrared", "gruneisen_parameter": 1.43, "slope_cm-1_per_GPa": 3.1, "kinetic_energy_and_motion": "Mn 64%, O 34%"}, {"frequency_cm-1": 445, "symmetry": "B2g", "allowed_in": "Raman", "gruneisen_parameter": 1.06, "slope_cm-1_per_GPa": 2.4, "kinetic_energy_and_motion": "O 99%"}, {"frequency_cm-1": 454, "symmetry": "B1u", "allowed_in": "infrared", "gruneisen_parameter": 0.96, "slope_cm-1_per_GPa": 2.2, "kinetic_energy_and_motion": "Mn 54%, O 36%"}, {"frequency_cm-1": 465, "symmetry": "B3g", "allowed_in": "Raman", "gruneisen_parameter": 1.17, "slope_cm-1_per_GPa": 2.8, "kinetic_energy_and_motion": "O 100%"}, {"frequency_cm-1": 466, "symmetry": "B3u", "allowed_in": "infrared", "gruneisen_parameter": 1.28, "slope_cm-1_per_GPa": 3.1, "kinetic_energy_and_motion": "O 57%, Mn 41%"}, {"frequency_cm-1": 473, "symmetry": "Ag", "allowed_in": "Raman", "gruneisen_parameter": 1.2, "slope_cm-1_per_GPa": 2.9, "kinetic_energy_and_motion": "O 99%"}, {"frequency_cm-1": 485, "symmetry": "Au", "allowed_in": "neither Raman nor infrared", "gruneisen_parameter": 3.25, "slope_cm-1_per_GPa": 8.1, "kinetic_energy_and_motion": "O 95%; stretches Mn–O"}, {"frequency_cm-1": 497, "symmetry": "B2g", "allowed_in": "Raman", "gruneisen_parameter": 1.14, "slope_cm-1_per_GPa": 2.9, "kinetic_energy_and_motion": "O 99%"}, {"frequency_cm-1": 498, "symmetry": "B2u", "allowed_in": "infrared", "gruneisen_parameter": 2.38, "slope_cm-1_per_GPa": 6.1, "kinetic_energy_and_motion": "O 98%; stretches Mn–O"}, {"frequency_cm-1": 516, "symmetry": "B3u", "allowed_in": "infrared", "gruneisen_parameter": 1.4, "slope_cm-1_per_GPa": 3.7, "kinetic_energy_and_motion": "O 71%, Mn 29%; stretches Mn–O"}, {"frequency_cm-1": 526, "symmetry": "Au", "allowed_in": "neither Raman nor infrared", "gruneisen_parameter": 2.22, "slope_cm-1_per_GPa": 6.0, "kinetic_energy_and_motion": "O 98%; stretches Mn–O"}, {"frequency_cm-1": 537, "symmetry": "B3u", "allowed_in": "infrared", "gruneisen_parameter": 1.54, "slope_cm-1_per_GPa": 4.3, "kinetic_energy_and_motion": "O 84%; stretches Mn–O"}, {"frequency_cm-1": 544, "symmetry": "B2u", "allowed_in": "infrared", "gruneisen_parameter": 2.04, "slope_cm-1_per_GPa": 5.7, "kinetic_energy_and_motion": "O 99%; stretches Mn–O"}, {"frequency_cm-1": 556, "symmetry": "B1u", "allowed_in": "infrared", "gruneisen_parameter": 1.85, "slope_cm-1_per_GPa": 5.3, "kinetic_energy_and_motion": "O 98%; stretches Mn–O"}, {"frequency_cm-1": 588, "symmetry": "B1g", "allowed_in": "Raman", "gruneisen_parameter": 2.25, "slope_cm-1_per_GPa": 6.8, "kinetic_energy_and_motion": "O 100%; stretches Mn–O"}, {"frequency_cm-1": 594, "symmetry": "B3g", "allowed_in": "Raman", "gruneisen_parameter": 2.24, "slope_cm-1_per_GPa": 6.8, "kinetic_energy_and_motion": "O 100%; stretches Mn–O"}, {"frequency_cm-1": 594, "symmetry": "Ag", "allowed_in": "Raman", "gruneisen_parameter": 2.2, "slope_cm-1_per_GPa": 6.7, "kinetic_energy_and_motion": "O 100%; stretches Mn–O"}, {"frequency_cm-1": 723, "symmetry": "B1g", "allowed_in": "Raman", "gruneisen_parameter": 1.82, "slope_cm-1_per_GPa": 6.8, "kinetic_energy_and_motion": "O 98%; stretches Mn–O"}, {"frequency_cm-1": 737, "symmetry": "B2g", "allowed_in": "Raman", "gruneisen_parameter": 1.86, "slope_cm-1_per_GPa": 7.0, "kinetic_energy_and_motion": "O 100%; stretches Mn–O"}, {"frequency_cm-1": 765, "symmetry": "B3g", "allowed_in": "Raman", "gruneisen_parameter": 1.85, "slope_cm-1_per_GPa": 7.3, "kinetic_energy_and_motion": "O 100%; stretches Mn–O"}], "bulk_modulus_GPa": 194, "percent_change_of_axes_for_1_percent_of_volume": {"a": 0.36, "b": 0.33, "c": 0.31}}, "measured": ["Measured: bulk modulus 171 GPa (orthorhombic perovskite, powder, angle-dispersive XRD under pressure).", "Measured: bulk modulus 173.4 GPa (orthorhombic perovskite, powder, synchrotron XRD in diamond anvil cell)."], "ground_state": {"method": "r²SCAN+U", "program": "dft", "energy_above_hull_meV_per_atom": 12, "magnetic_order": "antiferromagnetic"}, "notes_on_the_results": {"notes": ["A separate calculation of its harmonic spectrum, by frozen waves, found no imaginary mode at its own wavevectors."]}, "run_times": {"this_property": ["r²SCAN+U relaxation in a fixed cell, 6 runs (20 atoms, 200 k-points, spin-polarised): from 18 s (1 step) to 46 s (4 steps) on 16 vCPUs (AMD EPYC), summing to 3.2 min.", "r²SCAN+U finite-difference Γ-point phonons with their ground state, 3 runs (20 atoms, 72 k-points, spin-polarised): 5.1 to 5.5 min each on 16 vCPUs (AMD EPYC), summing to 16 min.", "Together these used 5.1 vCPU-hours."]}}